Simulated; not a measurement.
{"formula": "CaLaPtSi3", "space_group": "Fmmm", "property": "relaxed structure and formation energy", "method": {"name": "r²SCAN", "program": "dft", "known_error": "On alloys and other crystals with few anions or none in our tests, it missed measured formation enthalpies by 0.05 eV per atom and volumes by 1.5% on average. Its competing phases and elements may have used any of our builds. Put on one zero, their energies agreed within 0.13 meV per atom in nine of ten, but about one magnetic run in fifty ended in another state."}, "notes": ["A learned potential took the relaxation's first steps, and DFT finished it. No distortion of lower symmetry was looked for, except any that an order of spins or orbitals brings, so the crystal may be unstable against one.", "The values with spin–orbit coupling rest on a further run, with no atom moved. All the others leave it out.", "The hull is built from a list of measured and predicted phases of these elements, in the same method. Most of those were relaxed by a learned potential and then loosely by DFT, which in a few left the potential's cell as it was.", "In our tests the cohesive energies of 22 transition metals missed by 0.4 eV per atom on average, and a compound carries its elements' errors in proportion.", "The states at the Fermi level are averaged over about 0.1 eV.", "A label such as Si1 counts that element's sites, in the structure's order.", "The formation energy is relative to fcc Ca, double hcp La, fcc Pt and diamond Si.", "Our list of phases has no other structure of this formula, so none was compared."], "structure": {"cell": {"a": 8.264, "b": 8.772, "c": 14.17}, "sites": [["Ca", "8f", 0.25, 0.25, 0.25], ["La", "8h", 0, 0.2522, 0], ["Pt", "8i", 0, 0, 0.1653], ["Si", "8i", 0, 0, 0.3317], ["Si", "16n", 0.2481, 0, 0.4156]], "relaxed_in": "r²SCAN", "before_relaxation": {"source": "a guess, made by putting other elements into another crystal's structure, and relaxing or resizing it with learned potentials", "space_group": "Fmmm", "cell": {"a": 8.235, "b": 8.824, "c": 14.175}, "sites": [["Ca", "8f", 0.25, 0.25, 0.25], ["La", "8h", 0, 0.2483, 0], ["Pt", "8i", 0, 0, 0.1658], ["Si", "8i", 0, 0, 0.3328], ["Si", "16n", 0.2477, 0, 0.4161]]}}, "values": {"formation_energy_eV_per_atom": -0.993, "energy_above_hull_meV_per_atom": 0, "cohesive_energy_eV_per_atom": 5.28, "band_gap_eV": 0.0, "states_at_fermi_level_per_eV_per_atom": 0.2, "unenhanced_sommerfeld_coefficient_mJ_per_K2_per_mol_of_atoms": 0.46, "density_g_per_cm3": 5.93, "volume_Å3_per_atom": 21.4, "magnetic_order": "none", "formation_energy_with_spin_orbit_eV_per_atom": -0.987, "band_gap_with_spin_orbit_eV": 0.0, "states_at_fermi_level_with_spin_orbit_per_eV_per_atom": 0.19, "dimensions_of_bonding": 3, "is_polar": false, "nearest_neighbours_Å": {"Pt–Si": 2.36, "Si–Si": 2.37, "Ca–Si": 3.21, "La–Si": 3.22}, "neighbours": {"Ca": "8 Si (4 at 3.21 and 4 at 3.23 Å) and 4 Pt at 3.24 Å", "La": "10 Si (4 at 3.22, 2 at 3.23 and 4 at 3.26 Å) and 2 Pt at 3.22 Å", "Pt": "3 Si (1 at 2.36 and 2 at 2.38 Å), 2 La at 3.22 Å and 4 Ca at 3.24 Å", "Si1": "1 Pt at 2.36 Å, 2 Si at 2.37 Å, 2 La at 3.23 Å and 4 Ca at 3.23 Å", "Si2": "2 Si at 2.37 and 2.39 Å, 1 Pt at 2.38 Å, 2 Ca at 3.21 Å and 4 La (2 at 3.22 and 2 at 3.26 Å)"}, "lowest_mixture_of_other_formulas": [{"formula": "Ca2PtSi3", "space_group": "P6/mmm", "share_of_atoms": 0.5, "formation_energy_eV_per_atom": -0.848, "structure_is_by_analogy": true}, {"formula": "La2PtSi3", "space_group": "P6/mmm", "share_of_atoms": 0.5, "formation_energy_eV_per_atom": -1.102, "structure_is_from": "our own calculations"}], "energy_above_that_mixture_meV_per_atom": -18}, "notes_on_the_results": {"notes": ["The relaxed crystal is itself among the listed phases, one built by analogy with a form of CaLaAuSi₃.", "No lower state came from starting with parallel spins.", "Its electrons could fill whole bands, but these overlap the next by at least 0.98 eV."]}, "run_times": {"relaxation_and_ground_state": ["The learned potential PET-MAD, first guess at the structure, which DFT may not use (12 atoms): 11 s on 4 vCPUs (AMD EPYC).", "r²SCAN single point, 4 runs (12 atoms): from 12 s (147 k-points, light settings) to 19 s (147 k-points, spin-polarised, light settings) on 4 vCPUs (AMD EPYC), summing to 63 s.", "r²SCAN single point (12 atoms, 360 k-points): 10 s on 16 vCPUs (AMD EPYC).", "r²SCAN relaxation (12 atoms, 144 k-points, 6 steps): 14 s on 16 vCPUs (AMD EPYC).", "r²SCAN single point with band energies (12 atoms, 192 k-points, bands at 160 k-points): 16 s on 16 vCPUs (AMD EPYC).", "r²SCAN single point with density of states (12 atoms, 75 k-points, 600-point k-mesh for the density of states): 10 s on 16 vCPUs (AMD EPYC).", "r²SCAN+SOC single point with density of states (12 atoms, 75 k-points, 600-point k-mesh for the density of states): 25 s on 16 vCPUs (AMD EPYC).", "Together these used 25 vCPU-minutes."]}}